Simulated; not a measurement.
{"formula": "C7H4CuNS2", "space_group": "I-4", "property": "orbital make-up of the electronic states", "method": {"name": "r²SCAN+rVV10, with Löwdin's projections of the states", "program": "our DFT code", "known_error": "In our tests on 61 crystals, our DFT code and VASP agreed within 0.05 eV on a centre and 1 point on a share nine times in ten, but another choice of orbitals often changes a share by 10 to 60% of itself, and typically moves a centre by 0.1 eV, or by 0.3 for an early metal's d and 0.7 for a metal's p."}, "notes": ["Our DFT code projects the states on free atoms' orbitals, made orthogonal by Löwdin's method, and our own script averages over energy, so counts and shares are approximate.", "A shell's centre is the mean energy of the middle 80% of its filled states, over all its element's atoms, and its marks are the means around their 10% and 90% points. Its count includes its share of the bonds, so a formally empty shell has one too.", "Energies are from the valence-band top, and states are counted down to −12 eV. A shell may have gaps between its marks, so its centre is a mean and needn't be a level. Weight in a distant band can pull a mark far out, and the centre too.", "The shares of the highest filled and the lowest empty state are means over any states that are degenerate with them. Those within 0.3 eV can differ, since a flatter band nearby can outweigh that state.", "The rest of the states lies in shells that aren't named, such as most elements' outer s, or in no orbital, as between the atoms. Most metals' empty p shells aren't projected on, so their neighbours' counts and shares take in part of that weight.", "The remaining notes are on the crystal's structure and ground state.", "r²SCAN+rVV10 puts Cu's and Ag's filled d levels too high, so such a compound's gap is typically 0.6 to 1.1 eV too narrow, and can close."], "caution": "Some of these results are doubtful; see the notes after them.", "structure": {"cell": {"a": 10.546, "c": 13.413}, "sites": [["N", "8g", 0.0695, 0.1322, 0.3226], ["H", "8g", 0.0334, 0.3625, 0.979], ["H", "8g", 0.1166, 0.7006, 0.2733], ["H", "8g", 0.1258, 0.5908, 0.1086], ["H", "8g", 0.2006, 0.2022, 0.0072], ["Cu", "8g", 0.0362, 0.865, 0.4444], ["C", "8g", 0.0369, 0.3121, 0.0493], ["C", "8g", 0.0491, 0.7215, 0.2146], ["C", "8g", 0.0531, 0.6611, 0.1231], ["C", "8g", 0.0479, 0.1917, 0.2325], ["C", "8g", 0.0592, 0.8291, 0.6805], ["C", "8g", 0.1321, 0.2232, 0.065], ["C", "8g", 0.1373, 0.1636, 0.1576], ["S", "8g", 0.0342, 0.2247, 0.5827], ["S", "8g", 0.0575, 0.7519, 0.795]], "relaxed_in": "r²SCAN+rVV10", "starting_structure": "a measured one from the Crystallography Open Database"}, "values": {"filled_shells": {"N 2p": {"electrons_per_atom": 3.7, "centre_eV": -5.96, "lower_mark_eV": -10.6, "upper_mark_eV": -2.0}, "H 1s": {"electrons_per_atom": 0.7, "centre_eV": -6.82, "lower_mark_eV": -10.8, "upper_mark_eV": -4.2}, "Cu 3d": {"electrons_per_atom": 9.7, "centre_eV": -1.63, "lower_mark_eV": -3.6, "upper_mark_eV": -0.5}, "C 2p": {"electrons_per_atom": 2.7, "centre_eV": -5.83, "lower_mark_eV": -10.4, "upper_mark_eV": -2.0}, "S 3p": {"electrons_per_atom": 4.1, "centre_eV": -4.13, "lower_mark_eV": -8.0, "upper_mark_eV": -1.0}}, "shares_within_0.3_eV_of_the_valence_band_top_percent": {"Cu 3d": 57, "S 3p": 24, "N 2p": 8, "C 2p": 7, "the rest": 5}, "shares_within_0.3_eV_of_the_conduction_band_bottom_percent": {"C 2p": 58, "S 3p": 15, "N 2p": 10, "Cu 3d": 2, "H 1s": 1, "the rest": 14}, "shares_of_the_highest_filled_state_percent": {"Cu 3d": 56, "S 3p": 23, "N 2p": 9, "C 2p": 7, "the rest": 5}, "shares_of_the_lowest_empty_state_percent": {"C 2p": 60, "S 3p": 16, "N 2p": 10, "Cu 3d": 2, "H 1s": 1, "the rest": 11}}, "ground_state": {"method": "r²SCAN+rVV10", "program": "our DFT code", "energy_above_hull_meV_per_atom": 215, "magnetic_order": "none"}, "notes_on_the_results": {"notes": ["What a shell has below the lowest energy that is counted, as in the 2s bands of N, O and F, is left out, so its count can be short. That limit may run through a band here, so the marks and centres of N 2p, H 1s and C 2p may depend on it.", "The remaining notes are on the crystal's structure and ground state.", "Its volume ends 6% smaller than in the measured structure from which it began. The calculation leaves out thermal and zero-point expansion."]}, "run_times": {"this_property": ["Our DFT code, r²SCAN+rVV10 single point with density of states (60 atoms, 4×4×4 k-mesh, 8×8×8 k-mesh for the density of states): 10 min on 16 vCPUs (Intel Xeon)."]}}